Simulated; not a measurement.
{"formula": "NaYMgCl6", "space_group": "P-31c", "property": "orbital make-up of the electronic states", "method": {"name": "r²SCAN+rVV10, with Löwdin's projections of the states", "program": "our DFT code", "known_error": "In our tests on 61 crystals, our DFT code and VASP agreed within 0.05 eV on a centre and 1 point on a share nine times in ten, but another choice of orbitals often changes a share by 10 to 60% of itself, and typically moves a centre by 0.1 eV, or by 0.3 for an early metal's d and 0.7 for a metal's p."}, "notes": ["Our DFT code projects the states on free atoms' orbitals, made orthogonal by Löwdin's method, and our own script averages over energy, so counts and shares are approximate.", "A shell's centre is the mean energy of the middle 80% of its filled states, over all its element's atoms, and its marks are the means around their 10% and 90% points. Its count includes its share of the bonds, so a formally empty shell has one too.", "Energies are from the valence-band top, and states are counted down to −17 eV. A shell may have gaps between its marks, so its centre is a mean and needn't be a level. Weight in a distant band can pull a mark far out, and the centre too.", "The shares of the highest filled and the lowest empty state are means over any states that are degenerate with them. Those within 0.3 eV can differ, since a flatter band nearby can outweigh that state.", "The rest of the states lies in shells that aren't named, such as most elements' outer s, or in no orbital, as between the atoms. Most metals' empty p shells aren't projected on, so their neighbours' counts and shares take in part of that weight.", "The d shell of Y is wide enough to take in part of the neighbours' states, so its weight in the filled states can be too high.", "The remaining notes are on the crystal's structure and ground state.", "The gap of a halide in r²SCAN+rVV10 is typically 25 to 35% too narrow, by our tests."], "values": {"filled_shells": {"Y 4d": {"electrons_per_atom": 1.6, "centre_eV": null, "lower_mark_eV": null, "upper_mark_eV": -0.9}, "Cl 3p": {"electrons_per_atom": 5.6, "centre_eV": -1.29, "lower_mark_eV": -2.5, "upper_mark_eV": -0.3}}, "shares_within_0.3_eV_of_the_valence_band_top_percent": {"Cl 3p": 98, "Y 4d": 1, "the rest": 1}, "shares_within_0.3_eV_of_the_conduction_band_bottom_percent": {"Y 4d": 82, "Cl 3p": 8, "the rest": 10}, "shares_of_the_highest_filled_state_percent": {"Cl 3p": 100}, "shares_of_the_lowest_empty_state_percent": {"Y 4d": 81, "Cl 3p": 7, "the rest": 12}}, "structure": {"cell": {"a": 6.579, "c": 12.012}, "sites": [["Na", "2b", 0, 0, 0], ["Y", "2c", "1/3", "2/3", 0.25], ["Mg", "2d", "2/3", "1/3", 0.25], ["Cl", "12i", 0.0156, 0.3615, 0.6302]], "relaxed_in": "r²SCAN+rVV10", "starting_structure": "a calculated one from the Alexandria database"}, "ground_state": {"method": "r²SCAN+rVV10", "program": "our DFT code", "energy_above_hull_meV_per_atom": 1, "magnetic_order": "none"}, "notes_on_the_results": {"notes": ["Part of Y 4d lies far down, among the s bands, which pull its lower mark down to −13.4 eV, and can pull its centre too, which comes out at −3.46 eV, so neither is given as a value."]}, "run_times": {"this_property": ["Our DFT code, r²SCAN+rVV10 single point with density of states (18 atoms, 75 k-points, 500-point k-mesh for the density of states): 28 s on 16 vCPUs (Intel Xeon)."]}}